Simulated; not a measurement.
{"formula": "Hg2ZnF8", "space_group": "P-1", "property": "band gap", "method": {"name": "HSE06, without phonons or spin–orbit coupling", "program": "dft", "known_error": "We have no test on such magnets, and in our tests on 44 magnetic insulators of 3d metals HSE06 missed the measured gap by 0.7 eV on average."}, "notes": ["Whether the gap is direct is judged in the zone of the magnetic cell, which is twice as large as the crystal's primitive cell and folds its bands.", "HSE06 with spin–orbit coupling isn't set up here for magnets.", "Spin–orbit coupling, which is left out, may change this gap.", "The remaining notes are on the crystal's structure and ground state.", "r²SCAN+rVV10 can choose the wrong magnetic order, or give one to a crystal that really has none."], "values": {"band_gap_eV": 1.6, "gap_type": "indirect", "least_direct_gap_eV": 1.79, "band_gap_with_spin_orbit_eV": null, "sizes_of_the_largest_moments_within_atomic_spheres_μB": {"Hg": 0.34, "F": 0.18}}, "structure": {"cell": {"a": 4.878, "b": 5.617, "c": 5.72, "alpha": 73.11, "beta": 77.11, "gamma": 78.67}, "sites": [["Hg", "2i", 0.2984, 0.3449, 0.3383], ["Zn", "1a", 0, 0, 0], ["F", "2i", 0.2355, 0.5899, 0.56], ["F", "2i", 0.2393, 0.6575, 0.0361], ["F", "2i", 0.2501, 0.0541, 0.6645], ["F", "2i", 0.2741, 0.1149, 0.1251]], "relaxed_in": "r²SCAN+rVV10", "starting_structure": "a calculated one from the Alexandria database"}, "ground_state": {"method": "r²SCAN+rVV10", "program": "dft", "energy_above_hull_meV_per_atom": 35, "band_gap_eV": 0.33, "band_gap_with_spin_orbit_eV": 0.32, "magnetic_order": "antiferromagnetic"}, "notes_on_the_results": {"notes": ["The remaining notes are on the crystal's structure and ground state.", "The crystal's relaxation began in space group C2/m with 11 atoms in the primitive cell, and didn't keep that symmetry."]}, "run_times": {"this_property": ["HSE06 single point with band energies (22 atoms, 30 k-points, bands at 8 k-points, spin-polarised): 1.8 min on 16 vCPUs (Intel Xeon)."]}}